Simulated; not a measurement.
{"material": "amorphous SiO₂/largely crystalline HfO₂ with an oxide layer of Be, at 3.6×10¹⁴ cations/cm²", "family": "thinner and thicker dipole layers between amorphous silica and largely crystalline hafnia", "design": {"dopant": "Be", "codopant": null, "share": 50, "cations": 4}, "added_cations_1e14_per_cm2": {"Be": 3.63}, "method": "Learned potentials made this structure. NEP89 quenched the two films, and PET-MAD relaxed them, and then, with every mass set to 25 u, melted the middle of the stack at 5000 K, held it at 3200 K for 4.5 ps, cooled it to 1400 K in 9 ps and then to 100 K, and relaxed it. r²SCAN at 500 eV (PAW, Γ point, dipole correction) then relaxed it for up to 12 steps, towards 0.12 eV/Å. Atoms tagged 0 stayed where the potentials put them, and those tagged 2 moved as one body. The undoped stacks' and crystalline oxides' values were calculated beforehand in the DFT code, with the same PAW files. A threshold shift is the vacuum step of a blank, which is the same stack with a layer of HfO₂, less this stack's. The blank's layer has as many cations as this one. What HSE06 adds to the blank is taken from a blank with eight. No cell was tested for whether bonds still join the silica to the hafnia.", "check_against_measurements": "At this dose the method failed its check. With La, Al and Y, mean shifts from the blank were 0.165 V off, where predicting no shift gives 0.166, though the three came out in the measured order. From the stack with no layer, which wasn't the check's zero, they were 0.05 V off. The measured values were interpolated or scaled from other doses, and the other elements and quantities are unchecked at this one. No measured shift was compared for Be.", "limits": "There is no silicon channel, gate metal or fixed charge, and the layer was put at the interface by hand. The potentials have no explicit long-range electrostatics. PET-MAD's energies favour large dipoles more than r²SCAN's do, so it probably exaggerates differences between layers. The slab's free faces can set its gap. The melt's height is fixed by an assumed volume for each oxide, which the added thickness mostly repeats.", "note": "This is one small glass. Its step scatters from glass to glass by 0.6 to 1.2 V, depending on the layer, so only the mean of many is a prediction. A state's shares are as the DFT code divides it among the atoms, and another division would give other shares.", "zero_of_the_shifts": "The blank only adds HfO₂ to HfO₂, which should shift nothing, yet its vacuum step lies 0.21 ± 0.05 V from that of the stack with no layer, for an unknown cause. So the zero of these shifts is unsure by about that much, and those from the blank were mostly more negative than the measured ones.", "threshold_shift_of_all_cells_V": {"mean": 0.007, "standard_error": 0.064, "cells": 128, "mean_from_the_stack_with_no_layer": 0.22}, "r2SCAN": {"vacuum_step_hafnia_less_silica_eV": -0.813, "slab_gap_eV": 2.917, "highest_filled_state_shares": {"Si": 0.02, "O": 0.94, "Hf": 0.02, "Be": 0.02}, "lowest_empty_state_shares": {"Si": 0.51, "O": 0.47, "Hf": 0.0, "Be": 0.02}, "threshold_shift_V": -0.631, "largest_force_left_eV_per_angstrom": 0.073, "dopants": {"Be": {"effective_coordination_number": 3.08, "oxygen_bond_angstrom": 1.572, "share_of_its_oxygens_on_Si": 0.67, "share_of_its_oxygens_on_Hf": 0.33}}, "Si_O_Si_bridges": 41, "oxygens_on_one_Si": 13, "O_O_bonds": 0}, "structure_from_the_learned_potentials": {"cell_angstrom": [10.5, 10.5, 27.0], "elements": "Si O O O O O O Si O Si O O Si O Si Si O O O O O O O Si O Si Si Si O Si O O Si O Si O O O Si Si O O O O O O Si Si O O O O O O Si Si O O O O O Si Si O O O O Si O Si O Si Hf O O Hf O O Hf Hf Hf O O Hf O O Hf O O O O O O Hf Hf O O Hf O O O O O O O O Hf O O Hf O O Hf Hf O O Hf O O O O O O Hf O Hf O O O Hf O O O Hf Hf Hf Hf O O O O O Hf Hf O Be O Be O O Be Be", "tags": "11101010101011101001100101010110001111101001011000011100110100110100000121111222111222112121221211121112111222122122121122212111121221212121222211111111", "positions_angstrom": [[7.214, 3.774, 11.933], [3.37, 0.238, 14.14], [10.031, 9.103, 15.887], [4.388, 4.452, 6.147], [2.379, 10.255, 11.714], [7.135, 4.186, 6.08], [5.645, 3.405, 11.73], [8.097, 5.47, 6.455], [8.04, 2.62, 12.669], [2.338, 1.19, 5.891], [6.204, 1.208, 9.882], [5.652, 2.505, 7.524], [6.647, 7.666, 11.153], [6.937, 6.525, 9.94], [0.899, 4.341, 13.549], [0.326, 8.301, 8.516], [3.623, 7.105, 14.084], [5.387, 7.601, 8.124], [7.51, 8.94, 7.058], [7.651, 0.228, 11.795], [2.043, 8.847, 16.021], [2.685, 3.723, 7.859], [7.8, 0.941, 7.648], [4.312, 3.729, 12.624], [9.202, 10.196, 5.502], [8.806, 1.171, 12.46], [0.176, 9.542, 5.834], [3.878, 6.745, 12.515], [9.549, 5.746, 5.754], [3.506, 0.661, 12.592], [9.501, 6.096, 10.469], [5.148, 8.707, 5.862], [6.307, 1.23, 8.296], [0.181, 9.492, 7.448], [1.838, 8.793, 11.146], [7.192, 5.049, 12.986], [9.54, 8.384, 9.502], [5.452, 7.11, 12.093], [8.239, 5.445, 9.646], [5.132, 10.328, 6.119], [6.987, 4.421, 15.622], [1.743, 5.409, 5.919], [5.978, 4.854, 8.361], [3.678, 5.151, 12.107], [0.517, 6.892, 7.726], [0.355, 8.288, 11.789], [6.302, 5.126, 14.336], [0.481, 6.482, 6.152], [0.49, 7.967, 5.366], [2.345, 2.781, 5.434], [3.814, 0.568, 5.574], [6.181, 9.06, 10.495], [1.591, 8.679, 9.526], [3.462, 2.324, 12.528], [2.765, 4.144, 6.289], [6.256, 7.944, 6.794], [7.865, 4.113, 10.478], [8.94, 5.609, 16.711], [8.501, 5.274, 8.03], [4.964, 0.269, 12.017], [6.557, 0.323, 5.456], [7.849, 10.387, 6.387], [6.25, 0.081, 11.068], [8.14, 7.869, 11.788], [1.267, 0.123, 5.262], [1.776, 2.218, 10.037], [5.297, 0.058, 7.744], [2.272, 2.344, 8.604], [1.971, 1.234, 7.475], [5.749, 4.013, 6.97], [7.004, 6.656, 6.175], [9.54, 7.667, 10.978], [10.071, 2.132, 21.303], [4.971, 0.52, 16.974], [4.852, 3.561, 17.138], [0.28, 5.634, 17.709], [10.06, 3.691, 17.683], [3.673, 3.88, 21.73], [2.23, 7.379, 20.208], [4.821, 5.629, 21.296], [3.073, 4.188, 16.241], [7.196, 0.354, 18.179], [4.191, 5.932, 16.56], [10.069, 5.631, 21.312], [6.071, 5.63, 19.711], [6.113, 0.378, 21.677], [0.834, 2.042, 17.537], [1.993, 4.06, 17.959], [8.921, 7.382, 21.738], [4.436, 8.445, 16.529], [8.924, 0.388, 21.738], [2.115, 0.206, 18.007], [8.922, 3.88, 21.733], [4.819, 9.126, 21.302], [0.662, 9.147, 17.63], [0.82, 9.124, 19.726], [7.425, 9.29, 16.065], [8.948, 3.662, 15.943], [2.924, 7.684, 11.592], [0.864, 3.882, 21.676], [1.333, 6.036, 16.041], [2.191, 3.967, 14.498], [7.228, 3.864, 18.119], [3.348, 9.128, 19.914], [9.894, 7.534, 17.871], [1.128, 5.942, 13.226], [0.927, 7.304, 14.557], [8.6, 2.132, 19.914], [0.864, 0.381, 21.676], [7.486, 7.381, 20.205], [9.515, 7.089, 14.53], [3.672, 7.379, 21.729], [10.071, 9.13, 21.313], [6.088, 5.377, 17.322], [8.599, 9.133, 19.927], [3.345, 5.629, 19.913], [8.949, 0.392, 15.858], [0.827, 2.13, 19.721], [10.017, 4.208, 14.421], [9.055, 0.514, 13.913], [0.819, 5.634, 19.724], [3.351, 2.128, 19.92], [6.113, 3.886, 21.677], [6.232, 2.106, 17.571], [3.673, 0.377, 21.733], [6.074, 9.246, 17.522], [4.925, 4.206, 14.116], [2.538, 2.046, 16.327], [0.866, 3.516, 12.203], [7.487, 0.382, 20.21], [2.1, 7.493, 18.137], [8.598, 5.632, 19.923], [6.112, 7.376, 21.672], [8.62, 7.582, 16.204], [7.484, 3.882, 20.204], [3.219, 0.165, 16.106], [4.819, 2.129, 21.309], [10.065, 0.378, 17.736], [6.073, 2.136, 19.726], [6.917, 7.301, 17.81], [0.863, 7.381, 21.686], [6.074, 9.125, 19.719], [2.235, 3.879, 20.204], [2.236, 0.378, 20.206], [7.629, 1.966, 16.132], [4.591, 7.084, 15.377], [10.25, 1.982, 15.842], [0.676, 2.333, 11.333], [6.102, 6.592, 15.048], [10.078, 1.305, 11.508], [5.816, 6.302, 8.737], [3.004, 7.864, 16.943]]}, "structure_after_r2SCAN": {"cell_angstrom": [10.5, 10.5, 27.0], "elements": "Si O O O O O O Si O Si O O Si O Si Si O O O O O O O Si O Si Si Si O Si O O Si O Si O O O Si Si O O O O O O Si Si O O O O O O Si Si O O O O O Si Si O O O O Si O Si O Si Hf O O Hf O O Hf Hf Hf O O Hf O O Hf O O O O O O Hf Hf O O Hf O O O O O O O O Hf O O Hf O O Hf Hf O O Hf O O O O O O Hf O Hf O O O Hf O O O Hf Hf Hf Hf O O O O O Hf Hf O Be O Be O O Be Be", "tags": "11101010101011101001100101010110001111101001011000011100110100110100000121111222111222112121221211121112111222122122121122212111121221212121222211111111", "positions_angstrom": [[7.338, 3.584, 11.788], [3.469, 0.073, 13.987], [10.175, 8.784, 15.61], [4.388, 4.452, 6.147], [2.476, 10.14, 11.597], [7.135, 4.186, 6.08], [5.766, 3.241, 11.576], [8.097, 5.47, 6.455], [8.168, 2.425, 12.511], [2.338, 1.19, 5.891], [6.245, 1.151, 9.871], [5.652, 2.505, 7.524], [6.729, 7.593, 11.111], [7.013, 6.46, 9.908], [1.016, 4.162, 13.395], [0.326, 8.301, 8.516], [3.754, 6.869, 13.959], [5.387, 7.601, 8.124], [7.51, 8.94, 7.058], [7.762, 0.05, 11.641], [2.177, 8.57, 15.767], [2.685, 3.723, 7.859], [7.8, 0.941, 7.648], [4.421, 3.581, 12.444], [9.202, 10.196, 5.502], [8.926, 0.967, 12.302], [0.176, 9.542, 5.834], [3.968, 6.582, 12.385], [9.549, 5.746, 5.754], [3.61, 0.526, 12.459], [9.566, 6.034, 10.453], [5.148, 8.707, 5.862], [6.307, 1.23, 8.296], [0.181, 9.492, 7.448], [1.922, 8.678, 11.082], [7.321, 4.87, 12.812], [9.568, 8.361, 9.532], [5.531, 7.006, 12.007], [8.304, 5.39, 9.635], [5.132, 10.328, 6.119], [7.099, 4.134, 15.403], [1.743, 5.409, 5.919], [5.978, 4.854, 8.361], [3.811, 5.004, 11.903], [0.517, 6.892, 7.726], [0.454, 8.171, 11.773], [6.44, 4.917, 14.163], [0.481, 6.482, 6.152], [0.49, 7.967, 5.366], [2.345, 2.781, 5.434], [3.814, 0.568, 5.574], [6.26, 8.947, 10.382], [1.63, 8.605, 9.479], [3.576, 2.178, 12.354], [2.765, 4.144, 6.289], [6.256, 7.944, 6.794], [7.983, 3.986, 10.351], [9.036, 5.321, 16.511], [8.501, 5.274, 8.03], [5.083, 0.101, 11.962], [6.557, 0.323, 5.456], [7.849, 10.387, 6.387], [6.333, -0.046, 10.975], [8.201, 7.789, 11.781], [1.267, 0.123, 5.262], [1.862, 2.103, 10.035], [5.297, 0.058, 7.744], [2.272, 2.344, 8.604], [1.971, 1.234, 7.475], [5.749, 4.013, 6.97], [7.004, 6.656, 6.175], [9.605, 7.594, 10.983], [10.248, 1.819, 21.04], [5.136, 0.222, 16.752], [5.014, 3.268, 16.945], [0.406, 5.361, 17.462], [10.219, 3.405, 17.451], [3.85, 3.568, 21.466], [2.408, 7.066, 19.944], [4.999, 5.316, 21.032], [3.257, 3.9, 16.025], [7.39, 0.048, 17.906], [4.372, 5.647, 16.354], [10.246, 5.318, 21.048], [6.248, 5.317, 19.448], [6.29, 0.066, 21.414], [0.983, 1.764, 17.28], [2.151, 3.787, 17.702], [9.099, 7.069, 21.475], [4.565, 8.172, 16.318], [9.102, 0.075, 21.474], [2.268, -0.098, 17.76], [9.1, 3.567, 21.47], [4.997, 8.814, 21.038], [0.796, 8.835, 17.38], [0.998, 8.812, 19.463], [7.56, 8.999, 15.818], [9.06, 3.374, 15.751], [3.002, 7.554, 11.504], [1.041, 3.57, 21.413], [1.417, 5.826, 15.804], [2.337, 3.76, 14.287], [7.42, 3.539, 17.856], [3.526, 8.815, 19.65], [10.016, 7.25, 17.622], [1.262, 5.746, 13.027], [0.99, 7.111, 14.348], [8.777, 1.819, 19.651], [1.042, 0.068, 21.413], [7.663, 7.068, 19.941], [9.583, 6.782, 14.273], [3.85, 7.066, 21.465], [10.249, 8.818, 21.05], [6.248, 5.077, 17.146], [8.776, 8.82, 19.664], [3.522, 5.317, 19.649], [9.078, 0.091, 15.662], [1.005, 1.817, 19.457], [10.156, 3.998, 14.287], [9.191, 0.262, 13.719], [0.996, 5.321, 19.461], [3.529, 1.815, 19.656], [6.291, 3.573, 21.413], [6.387, 1.8, 17.324], [3.851, 0.064, 21.469], [6.229, 8.952, 17.282], [5.034, 4.043, 13.935], [2.711, 1.775, 16.124], [0.898, 3.336, 12.061], [7.664, 0.069, 19.946], [2.254, 7.199, 17.879], [8.775, 5.32, 19.66], [6.29, 7.063, 21.409], [8.72, 7.272, 15.944], [7.661, 3.57, 19.941], [3.371, -0.127, 15.929], [4.997, 1.816, 21.045], [10.226, 0.069, 17.485], [6.251, 1.823, 19.462], [7.06, 7.012, 17.588], [1.04, 7.069, 21.422], [6.251, 8.812, 19.456], [2.412, 3.566, 19.94], [2.414, 0.065, 19.942], [7.751, 1.665, 15.864], [4.761, 6.828, 15.211], [10.376, 1.697, 15.619], [0.755, 2.136, 11.233], [6.294, 6.381, 14.877], [10.185, 1.08, 11.336], [5.85, 6.3, 8.73], [3.126, 7.58, 16.677]]}, "run_times": ["melt and quench of 2 cells with the learned potential PET-MAD, 64 runs (152 atoms): 2,042 to 4,110 s each on 4 vCPUs (AMD EPYC, Intel Xeon).", "r²SCAN relaxation, 128 runs (152 atoms): 95 to 919 s each on 16 vCPUs (AMD EPYC, Intel Xeon).", "HSE06 single point, 4 runs (152 atoms): 384 to 696 s each on 16 vCPUs (AMD EPYC, Intel Xeon)."]}